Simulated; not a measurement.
{"formula": "GaSnIrS2", "space_group": "Cm", "property": "Mössbauer parameters", "of": {"nucleus": "119Sn"}, "method": {"name": "r²SCAN", "program": "dft", "known_error": "In our tests its isomer shifts missed 27 measured ones by 0.12 mm/s on average, and its splittings were typically a quarter off, and too large for tin(II)."}, "notes": ["The parameters are for atoms at rest. Velocities are for the γ ray of 23.87 keV. The splitting has the sign of eQVzz, for the excited level's tabulated quadrupole moment Q of −132 mb (Stone, IAEA, INDC(NDS)-0833, 2021).", "The isomer shift is against CaSnO₃ or SnO₂, from the density at the nucleus by a straight line that is fitted to the measured shifts of 27 sites. How well it ranks similar crystals hasn't been tested.", "Spin–orbit coupling is left out, which can move the gradients at and beside Sn and Ir. In our tests it moved some heavy elements' by next to nothing, and Bi's in Bi₂Se₃ by over half."], "values": {"sites": {"Sn": {"isomer_shift_mm_per_s": 1.87, "quadrupole_splitting_mm_per_s": 2.72, "Vzz_1e21_V_per_m2": -30.1, "asymmetry": 0.76, "Vzz_axis": "along b"}}}, "structure": {"cell": {"a": 10.535, "b": 3.922, "c": 5.101, "beta": 108.94}, "sites": [["Ga", "2a", 0, 0, 0], ["Sn", "2a", 0.3421, 0, 0.4406], ["Ir", "2a", 0.7737, 0, 0.6862], ["S", "2a", 0.2074, 0, 0.926], ["S", "2a", 0.5556, 0, 0.3176]], "relaxed_in": "r²SCAN", "starting_structure": "a calculated one from the Alexandria database"}, "ground_state": {"method": "r²SCAN", "program": "dft", "energy_above_hull_meV_per_atom": 76, "magnetic_order": "none"}, "notes_on_the_results": {"notes": ["By Löwdin's projections, Sn's valence shell holds 1.39 s and 2.21 p electrons, of which the p orbital along the axis of Vzz holds 0.94 electrons, and the two across it 0.64 each on average. These counts move charge from anions to cations, so they compare only between sites with like neighbours, and to about 0.03 electron. In our tests such counts followed large changes of a gradient, but not always those of about 10%. In a few test crystals an s electron was worth about +3.6 mm/s of shift, and a p electron −0.4.", "The remaining notes are on the crystal's structure and ground state.", "At its size, the gap in r²SCAN is typically 20 to 40% too narrow, by our tests, and can be under half the real one."]}, "run_times": {"this_property": ["r²SCAN single point with electric field gradients (5 atoms, 360 k-points): 15 s on 4 vCPUs (AMD EPYC).", "r²SCAN single point (5 atoms, 360 k-points): 19 s on 4 vCPUs (AMD EPYC).", "Together these used 2.3 vCPU-minutes."]}}